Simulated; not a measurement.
{"title": "On ScF₃(100) at its fivefold site, one Sc atom takes 1 PEt₃", "sort": "ligand addition", "process": "A model of a step in thermal atomic layer etching. Materials and reagents are varied systematically, so this pair needn't be a known or workable etch.", "surface": "ScF₃(100) at its fivefold site. The reacting atom is one of the top Sc atoms, chosen for its low coordination. It starts with 5 F as neighbours, of which no F is terminal.", "notation": "Each energy is that of its equation's right side less the left, so it's negative where energy is released. What isn't in square brackets is a gas. PEt₃ is triethylphosphine.", "series": [{"series": "On fluorides and fluorinated surfaces, a metal atom takes 1 PEt₃", "what_changes": "the surface", "here": "ScF₃(100) at its fivefold site"}, {"series": "On ScF₃(100) at its fivefold site, one Sc atom takes 1 of a neutral base", "what_changes": "the ligand", "here": "PEt₃"}, {"series": "On ScF₃(100) at its fivefold site, one Sc atom takes one PEt₃ after another", "what_changes": "their number", "here": 1}], "method": {"slab": "The slab was cut from the crystal, at r²SCAN+rVV10's lattice, as a stoichiometric and nonpolar one whose ending the learned potential PET-MAD chose. Both its sides were relaxed in r²SCAN+rVV10 before its lowest atoms were held. For this record DFT relaxed all but the 35 held atoms of the slab's 120 (Sc₃₀F₉₀), in a periodic cell of 12.72 by 12.72 Å at 90° (1.62 nm²) that is 32.5 Å high.", "dft": "Plane-wave PAW DFT in our DFT code, with a cutoff of 570 eV (around which the plane waves fade out), the Γ point alone, Gaussian smearing of 0.02 eV and a dipole correction. Each gas is one molecule in a box, at the same cutoff. Structures were converged on r²SCAN+rVV10's own forces, to 0.03 eV/Å unless a doubt says otherwise, by our optimiser, in which a learned potential only chooses the next point. Each energy is then a single point with a search for lower electronic states, magnetic ones included. The values in HSE06-D3(BJ), rev-vdW-DF2, RPBE and ωB97M-V are such single points on r²SCAN+rVV10's structures, and not those methods' own minima or saddles. RPBE has no dispersion term, so can put a state that dispersion binds, as it does a large adsorbed molecule, far too high.", "search": "Each changed surface was searched with the potential PET-MAD-S 1.6, learned from r²SCAN without spin, with D3(BJ) added, in 192 to 528 relaxations from random starts, short hot dynamics, ligands placed anew and hops of anions. Only forms in which every ligand is whole and bonded to the reacting atom, and no other metal atom has moved by over 1.6 Å, were counted. Those counts include a deeper search, from new starts and with more moves of anions, for the surface without its Sc atom and 3 F. The vacancy was also searched without the limit on moves. More starts were then made from these states' forms and their relatives' (with other ligands, or more or fewer, on this slab or a like one), and most were first relaxed and ranked with a second learned potential. Such a start led DFT to the given form of [the surface without its Sc atom and 3 F] and [the surface without its Sc atom and 3 F, with its other metal atoms free to change sites]. This record's counts and times leave out that ranking, and the starts that weren't kept. Molecules' shapes and spins were searched with the learned potential OrbMol-v2. DFT relaxed the lowest one or few of each, and its own lowest is given. A lower form may exist.", "crystal": "The bulk crystal is ScF₃ in the space group Pm-3m, relaxed in r²SCAN+rVV10, with a 5×5×5 mesh of k-points."}, "known_errors": ["This sort of step hasn't been checked against measurements on surfaces.", "A search with twice the effort and another seed led DFT to a form of one of the changed surfaces over 0.1 eV lower in 11 of 46 repeated cases (by up to 1.33 eV). Those repeats were made without any deeper search. On halides, slabs with 1.5 to 2.1 times the atoms changed 12 cases' energies by 0.076 eV on average (2.1% of their mean size), and by at most 0.22. VASP, on the same structures and where it found the same total moments, changed 26 cases' energies by 0.035 eV on average (1.3% of their mean size), and by at most 0.18. A finer k-mesh changed 24 cases' energies by 0.007 eV on average (0.2% of their mean size), and by at most 0.08.", "With two or more ligands on the atom, one search alone can miss a far lower form. ", "Molecules and crystals passed our check of the changes between like cases, against measured or tabulated enthalpies, which include the vibrations that these energies lack. r²SCAN+rVV10's mean errors, with their shares of the enthalpies' mean size, were 0.17 eV (5%) for 19 sublimations of halides, 0.10 eV (9%) for 13 gaseous dimers and adducts, 0.31 eV (33%) for 9 gas reactions that each exchange two to four F for Cl (half of it from InF₃ alone) and 0.33 eV (35%) for 4 reactions that form gaseous acetylacetonates. In the first two groups its values mostly lie above the enthalpies. On r²SCAN+rVV10's structures the four shares were 4, 8, 50 and 52% in HSE06-D3(BJ); 11, 10, 39 and 46% in rev-vdW-DF2; 43, 42, 41 and 53% in RPBE; 4, 5, 35 and 24% in ωB97M-V.", "Energies are electronic ones, extrapolated to no smearing, with no zero-point, thermal or entropy terms and no spin–orbit coupling. They hold for this slab and coverage, and the slab's size wasn't varied for this case.", "These are differences between minima. No barrier was calculated, nor any decomposition of the ligands, and each gas is the one written molecule, though some would condense or form larger ones."], "doubts": ["Some of these results are doubtful; see the notes after them."], "values": [{"quantity": "energy to take up the last ligand", "definition": "[the starting surface] + PEt₃ → [the surface with 1 PEt₃ on its Sc atom]", "eV": {"r²SCAN+rVV10": -1.86, "HSE06-D3(BJ)": -1.91, "rev-vdW-DF2": -1.56, "RPBE": -0.42, "ωB97M-V": -1.82}, "agreement": "The 4 methods with dispersion agree on the sign, and span 0.35 eV, or 19% of r²SCAN+rVV10's value. RPBE, without dispersion, has the same sign as r²SCAN+rVV10."}, {"quantity": "energy for the atom to leave with its ligands", "definition": "[the surface with 1 PEt₃ on its Sc atom] → [the surface without its Sc atom and 3 F] + ScF₃(PEt₃)", "eV": {"r²SCAN+rVV10": 5.41, "HSE06-D3(BJ)": 5.93, "rev-vdW-DF2": 4.95, "RPBE": 3.87, "ωB97M-V": 5.5}, "agreement": "The 4 methods with dispersion agree on the sign, and span 0.98 eV, or 18% of r²SCAN+rVV10's value. RPBE, without dispersion, has the same sign as r²SCAN+rVV10."}, {"quantity": "energy for the atom to leave as its plain halide", "definition": "[the starting surface] → [the surface without its Sc atom and 3 F] + ScF₃", "eV": {"r²SCAN+rVV10": 5.04, "HSE06-D3(BJ)": 5.53, "rev-vdW-DF2": 4.78, "RPBE": 4.57, "ωB97M-V": 5.09}, "agreement": "The 4 methods with dispersion agree on the sign, and span 0.75 eV, or 15% of r²SCAN+rVV10's value. RPBE, without dispersion, has the same sign as r²SCAN+rVV10."}, {"quantity": "energy of the whole removal from this site", "definition": "[the starting surface] + PEt₃ → [the surface without its Sc atom and 3 F] + ScF₃(PEt₃)", "eV": {"r²SCAN+rVV10": 3.55, "HSE06-D3(BJ)": 4.01, "rev-vdW-DF2": 3.4, "RPBE": 3.45, "ωB97M-V": 3.68}, "agreement": "The 4 methods with dispersion agree on the sign, and span 0.61 eV, or 17% of r²SCAN+rVV10's value. RPBE, without dispersion, has the same sign as r²SCAN+rVV10."}, {"quantity": "energy of the vacancy's healing", "definition": "[the surface without its Sc atom and 3 F] → [the surface without its Sc atom and 3 F, with its other metal atoms free to change sites]", "eV": {"r²SCAN+rVV10": -0.47, "HSE06-D3(BJ)": -0.46, "rev-vdW-DF2": -0.44, "ωB97M-V": -0.5}}, {"quantity": "energy of the whole removal from the bulk crystal", "definition": "[one Sc atom's share of the bulk crystal] + PEt₃ → ScF₃(PEt₃)", "eV": {"r²SCAN+rVV10": 2.27, "HSE06-D3(BJ)": 2.18, "rev-vdW-DF2": 1.89, "RPBE": 1.36, "ωB97M-V": 2.37}, "agreement": "The 4 methods with dispersion agree on the sign, and span 0.48 eV, or 21% of r²SCAN+rVV10's value. RPBE, without dispersion, has the same sign as r²SCAN+rVV10."}], "notes": ["The energies of leaving and removal are to the vacancy at the atom's own site. Adding the energy of healing gives them once its neighbours have moved. The healed form includes a wider rearrangement of the slab."], "states": {"about": "All of these are r²SCAN+rVV10's, unless a key names another method. An atom's number is its place in the cell, and a bonded neighbour is any atom within about 1.3 times the sum of the covalent radii. A slab's gap and edges are those of the whole thin slab at its k-points, surface states and underside included, so they aren't the material's own. Where a molecule has no bound empty level, its LUMO is a state of its box. The dipole is the whole cell's, and is positive where its positive end is on top. Numbers differ from state to state. Positions are those of the reacting atom, its ligands and their bonded neighbours, or of the atoms around a vacancy, with the vacuum along +z.", "each": [{"state": "the starting surface", "formula": "Sc₃₀F₉₀", "bonded_neighbours_Å": {"Sc23": "F70 1.92, F97 1.98, F98 1.99, F99 1.99, F92 1.99"}, "bonds_that_tie_it_to_the_surface_Å": {"Sc23": [1.92, 1.98, 1.99, 1.99, 1.99]}, "bader_charges_e": {"Sc23": 2.27}, "gap_eV": {"r²SCAN+rVV10": 5.96, "HSE06-D3(BJ)": 7.66}, "band_edges_from_the_vacuum_eV": {"r²SCAN+rVV10": {"highest_filled": -10.08, "lowest_empty": -4.12}, "HSE06-D3(BJ)": {"highest_filled": -11.18, "lowest_empty": -3.52}}, "dipole_e_Å": 0.01, "positions_Å": "Sc23 8.91 1.27 15.91; F70 8.82 1.41 13.99; F92 10.78 0.63 16.08; F97 9.55 3.12 16.28; F98 7.06 1.87 16.30; F99 8.31 -0.61 16.11"}, {"state": "the surface with 1 PEt₃ on its Sc atom", "formula": "Sc₃₀PC₆H₁₅F₉₀", "other_starts_relaxed_by_dft_lie_higher_by_eV": [0.1, 0.15], "bonded_neighbours_Å": {"Sc23": "F99 2.01, F92 2.02, F97 2.02, F98 2.02, F70 2.03, P121 2.77"}, "bonds_that_tie_it_to_the_surface_Å": {"Sc23": [2.01, 2.02, 2.02, 2.02, 2.03]}, "ligands'_bonds_to_metal_atoms_Å": ["PEt₃: P121–Sc23 2.77"], "rise_from_its_starting_place_Å": 0.19, "bader_charges_e": {"Sc23": 2.22, "P121": 1.53, "sum over the ligands": 0.18}, "gap_eV": {"r²SCAN+rVV10": 3.46, "HSE06-D3(BJ)": 4.64}, "band_edges_from_the_vacuum_eV": {"r²SCAN+rVV10": {"highest_filled": -6.7, "lowest_empty": -3.24}, "HSE06-D3(BJ)": {"highest_filled": -7.28, "lowest_empty": -2.63}}, "dipole_e_Å": 0.79, "positions_Å": "Sc23 8.90 1.26 16.09; F70 8.86 1.34 14.07; F92 10.81 0.62 16.14; F97 9.54 3.17 16.20; F98 6.98 1.88 16.21; F99 8.28 -0.65 16.14; P121 8.83 1.39 18.86; C122 10.45 1.36 19.72; C123 11.37 2.50 19.30; C124 8.04 2.96 19.39; C125 7.93 3.17 20.90; C126 7.90 0.07 19.71; C127 6.43 0.01 19.30; H128 10.91 0.40 19.48; H129 10.27 1.37 20.79; H130 12.35 2.37 19.77; H131 11.52 2.51 18.22; H132 10.97 3.47 19.59; H133 8.62 3.77 18.93; H134 7.05 2.98 18.93; H135 7.45 4.13 21.10; H136 7.33 2.40 21.37; H137 8.91 3.19 21.38; H138 7.99 0.23 20.79; H139 8.39 -0.87 19.48; H140 6.34 -0.11 18.22; H141 5.88 0.91 19.58; H142 5.95 -0.85 19.77"}, {"state": "PEt₃", "formula": "PC₆H₁₅", "other_starts_relaxed_by_dft_lie_higher_by_eV": [0.1], "bader_charges_e": {"P1": 1.51}}, {"state": "the surface without its Sc atom and 3 F", "formula": "Sc₂₉F₈₇", "other_starts_relaxed_by_dft_lie_higher_by_eV": [0.4, 0.5, 0.62, 0.79], "bonded_neighbours_Å": {"Sc13": "F39 1.91, F69 2.00, F68 2.00, F70 2.00, F61 2.01", "Sc25": "F100 1.99, F109 2.03, F77 2.04, F90 2.04, F99 2.08, F101 2.21", "Sc23": "F97 2.00, F108 2.01, F95 2.02, F71 2.03, F92 2.11, F96 2.16", "Sc24": "F74 1.98, F98 2.00, F94 2.00, F108 2.13, F97 2.13, F99 2.14", "Sc28": "F86 2.00, F105 2.01, F106 2.03, F89 2.04, F109 2.11, F100 2.14", "F95": "Sc23 2.02, Sc22 2.11", "F90": "Sc25 2.04, Sc29 2.09"}, "gap_eV": {"r²SCAN+rVV10": 5.6, "HSE06-D3(BJ)": 7.32}, "dipole_e_Å": 0.18, "positions_Å": "Sc13 8.92 1.25 11.89; Sc23 7.74 -3.77 15.88; Sc24 6.18 -6.68 15.83; Sc25 3.96 2.60 15.89; Sc28 1.01 4.07 15.81; F90 2.55 1.25 15.30; F95 9.05 -5.18 15.27"}, {"state": "ScF₃(PEt₃)", "formula": "ScPC₆H₁₅F₃", "other_starts_relaxed_by_dft_lie_higher_by_eV": [0.1], "bonded_neighbours_Å": {"Sc1": "F3 1.86, F4 1.87, F2 1.87, P5 2.72"}, "bader_charges_e": {"Sc1": 2.08, "F2": -0.75, "F3": -0.74, "F4": -0.75, "P5": 1.53}, "homo_lumo_gap_eV": {"r²SCAN+rVV10": 5.71, "HSE06-D3(BJ)": 6.68}, "positions_Å": "Sc1 9.48 7.00 11.33; F2 9.79 5.89 9.86; F3 7.79 6.94 12.11; F4 10.92 7.41 12.44; P5 9.15 9.36 10.02; C6 7.37 9.77 9.84; C7 7.04 11.03 9.05; C8 9.90 10.82 10.85; C9 11.39 10.63 11.13; C10 9.84 9.39 8.32; C11 9.20 8.34 7.42; H12 6.90 8.89 9.39; H13 6.98 9.82 10.86; H14 7.41 10.97 8.03; H15 5.96 11.17 9.01; H16 7.47 11.92 9.52; H17 9.72 11.71 10.23; H18 9.35 10.96 11.78; H19 11.78 11.50 11.66; H20 11.96 10.54 10.20; H21 11.57 9.75 11.73; H22 9.72 10.40 7.91; H23 10.91 9.20 8.42; H24 8.13 8.54 7.27; H25 9.67 8.35 6.44; H26 9.30 7.34 7.84"}, {"state": "ScF₃", "formula": "ScF₃", "bonded_neighbours_Å": {"Sc1": "F3 1.84, F4 1.84, F2 1.84"}, "bader_charges_e": {"Sc1": 2.16, "F4": -0.72}}, {"state": "the surface without its Sc atom and 3 F, with its other metal atoms free to change sites", "formula": "Sc₂₉F₈₇", "other_starts_relaxed_by_dft_lie_higher_by_eV": [0.77, 0.79, 0.99, 1.0, 1.0, 1.1, 1.26], "bonded_neighbours_Å": {"Sc29": "F69 1.92, F96 1.96, F97 2.02, F91 2.02, F95 2.12", "F95": "Sc22 2.11, Sc29 2.12", "F69": "Sc29 1.92, Sc13 2.10", "F97": "Sc29 2.02, Sc23 2.17", "F96": "Sc29 1.96, Sc25 2.12", "F91": "Sc29 2.02, Sc26 2.12", "Sc26": "F81 1.95, F103 2.03, F104 2.04, F98 2.08, F109 2.09, F91 2.12", "Sc21": "F63 1.96, F105 2.04, F93 2.07, F107 2.10, F108 2.10, F92 2.10"}, "gap_eV": {"r²SCAN+rVV10": 5.53, "HSE06-D3(BJ)": 7.13}, "dipole_e_Å": 1.14}]}, "notes_on_the_results": {"doubts": ["In the surface without its Sc atom and 3 F, 3 atoms that lay over 6 Å from the site have moved by over 0.9 Å, so its energy includes a wider rearrangement, and may depend on the cell.", "Against the bulk crystal the vacancy costs 1.28 eV in r²SCAN+rVV10 but 1.83 in HSE06-D3(BJ), so its form may be peculiar to the former."]}, "run_times": ["r²SCAN+rVV10 relaxation in our DFT code, with the learned potential PET-MAD choosing the steps, 18 runs (116 to 142 atoms): 44 to 144 s each on 16 vCPUs (AMD EPYC, AMD EPYC 9755, Intel Xeon).", "r²SCAN+rVV10 single point in our DFT code, with a search for lower electronic states, 18 runs (116 to 142 atoms): 87 to 363 s each on 16 vCPUs (AMD EPYC, AMD EPYC 9755, Intel Xeon).", "search for low forms with the learned potential PET-MAD and D3(BJ), 3 runs (116 to 142 atoms): 1,313 to 2,608 s each on 16 vCPUs (AMD EPYC, Intel Xeon).", "search for low forms with the learned potential PET-MAD and D3(BJ), 3 runs (116 to 120 atoms): 1,536 to 3,007 s each on 32 vCPUs (AMD EPYC).", "rev-vdW-DF2 single point in our DFT code, with a search for lower electronic states, 4 runs (116 to 142 atoms): 55 to 138 s each on 16 vCPUs (AMD EPYC, AMD EPYC 9755).", "RPBE single point in our DFT code, with a search for lower electronic states, 4 runs (116 to 142 atoms): 38 to 100 s each on 16 vCPUs (AMD EPYC, AMD EPYC 9755).", "HSE06-D3(BJ) single point in our DFT code, with a search for lower electronic states, 3 runs (116 to 120 atoms): 18 to 24 s each on one H100.", "ωB97M-V single point in our DFT code, with a search for lower electronic states (120 atoms): 54 s on one H200.", "HSE06-D3(BJ) single point in our DFT code, with a search for lower electronic states (142 atoms): 493 s on 16 vCPUs (AMD EPYC).", "a run of our DFT code that needed more memory (142 atoms): 1,308 s on 16 vCPUs (AMD EPYC 9755).", "ωB97M-V single point in our DFT code, with a search for lower electronic states, 3 runs (116 to 142 atoms): 52 to 63 s each on one H100.", "search for a molecule's low forms with the learned potential OrbMol-v2, 3 runs (4 to 26 atoms): 13 to 116 s each on 8 vCPUs (AMD EPYC, Intel Xeon).", "r²SCAN+rVV10 relaxation of a molecule in our DFT code, with the learned potential OrbMol-v2 choosing the steps, 5 runs (4 to 26 atoms): 16 to 76 s each on 16 vCPUs (AMD EPYC, Intel Xeon).", "r²SCAN+rVV10 single point of a molecule in our DFT code, with a search for lower electronic states, 3 runs (4 to 22 atoms): 37 to 63 s each on 8 vCPUs (AMD EPYC).", "rev-vdW-DF2 single point of a molecule in our DFT code, with a search for lower electronic states, 2 runs (4 to 22 atoms): 20 to 40 s each on 8 vCPUs (AMD EPYC).", "RPBE single point of a molecule in our DFT code, with a search for lower electronic states, 2 runs (4 to 22 atoms): 9 to 18 s each on 8 vCPUs (AMD EPYC).", "HSE06-D3(BJ) single point of a molecule in our DFT code, with a search for lower electronic states (22 atoms): 15 s on one H200.", "ωB97M-V single point of a molecule in our DFT code, with a search for lower electronic states (22 atoms): 21 s on one H200.", "r²SCAN+rVV10 single point of a molecule in our DFT code, with a search for lower electronic states, 2 runs (26 atoms): 63 to 71 s each on 16 vCPUs (AMD EPYC).", "rev-vdW-DF2 single point of a molecule in our DFT code, with a search for lower electronic states (26 atoms): 131 s on 16 vCPUs (Intel Xeon).", "RPBE single point of a molecule in our DFT code, with a search for lower electronic states (26 atoms): 17 s on 16 vCPUs (AMD EPYC).", "HSE06-D3(BJ) single point of a molecule in our DFT code, with a search for lower electronic states (26 atoms): 95 s on 16 vCPUs (Intel Xeon).", "ωB97M-V single point of a molecule in our DFT code, with a search for lower electronic states (26 atoms): 591 s on 16 vCPUs (Intel Xeon).", "HSE06-D3(BJ) single point of a molecule in our DFT code, with a search for lower electronic states (4 atoms): 24 s on 8 vCPUs (AMD EPYC).", "ωB97M-V single point of a molecule in our DFT code, with a search for lower electronic states (4 atoms): 60 s on 8 vCPUs (AMD EPYC).", "r²SCAN+rVV10 single point of the bulk crystal in our DFT code, with a search for lower electronic states (4 atoms): 5 s on 16 vCPUs (AMD EPYC).", "rev-vdW-DF2 single point of the bulk crystal in our DFT code, with a search for lower electronic states (4 atoms): 4 s on 16 vCPUs (AMD EPYC).", "RPBE single point of the bulk crystal in our DFT code, with a search for lower electronic states (4 atoms): 5 s on 16 vCPUs (AMD EPYC).", "HSE06-D3(BJ) single point of the bulk crystal in our DFT code, with a search for lower electronic states (4 atoms): 13 s on one H200.", "ωB97M-V single point of the bulk crystal in our DFT code, with a search for lower electronic states (4 atoms): 16 s on one H200."]}